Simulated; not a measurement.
{"material": "amorphous As₁₃Se₈₇", "family": "selector and phase-change alloys", "design": {"base": "Se", "second": "As", "second_percent": 13, "third": null, "third_percent": 0, "fourth": null, "fourth_percent": 0}, "nominal_atomic_percent": {"As": 13.0, "Se": 87.0}, "method": "One cell of this glass, which learned potentials quenched from the melt and DFT then relaxed. One cell's values scatter about the glass's. The melts were cooled under a load, which was chosen to bring six trial glasses near their measured densities. So fast a quench leaves more disorder than a real glass has, and the composition may really crystallise or unmix. VASP then calculated the cells in r²SCAN+rVV10 at one k-point, without spin. A learned potential proposes how the ions follow a strain or a field, and directions in which it slides are pinned. That can leave one cell's modulus a fifth too high. The moduli are Voigt's averages, an upper bound. Neighbours are counted within 0.4 Å of the sum of their covalent radii but not across four-membered rings, and their means are over the atoms. The mean bond length averages each kind of bond's median. The formation energy is from the elements' crystals and molecules, with no correction. The electrons' responses are plain r²SCAN's. The spectrum is of independent electrons on a finer mesh, with the empty bands raised by HSE06's shift. Tauc's line is fitted where α is 100,000 to 400,000 per cm. The index is at 1550 nm, from that spectrum alone. The index leaves out the defects' absorption, below the Tauc gap or under 0.25 eV in r²SCAN. A nearly gapless cell's index can be a fifth from the others'.", "check_against_measurements": {"summary": "Against measurements on chalcogenide films and glasses, this method's mean error, and its root-mean-square error in a change, were: density 3% low and 4% (32 cases, and 1 with no value); Young's modulus 14% low and 20% (32 cases); index 7% high and 11% (18 cases); dielectric constant κ 4% high and 24% (8 cases, and 2 with no value); Tauc gap 22% low and 29% (27 cases). Over amorphous materials of all sorts, they were 1% high and 2% for 50 bond lengths, and 1% high and 13% for 53 coordination numbers. Between like materials the Tauc gap did no better than predicting no change. There were too few cases to judge dielectric constant κ. No formation energy or thermal conductivity was compared.", "properties": {"density": {"bar": "met", "least_change_taken_as_resolved": "10%"}, "Young's modulus": {"bar": "missed, with an error in a change of 20%, against a bar of 13% and 44% for predicting no change", "least_change_taken_as_resolved": "22%"}, "refractive index": {"bar": "missed, with an error in a change of 11%, against a bar of 3.5% and 22% for predicting no change", "least_change_taken_as_resolved": "13%"}, "mean bond length": {"bar": "missed, with an error in a change of 2.7% among films, against a bar of 2% and 22% for predicting no change", "least_change_taken_as_resolved": "4%"}, "mean coordination number": {"bar": "missed, with an error in a change of 13% (15% among films), against a bar of 10% and 69% for predicting no change", "least_change_taken_as_resolved": "17%"}}, "failed": {"Tauc gap, between like materials": "an error in a change of 29%, against a bar of 9% and 24% for predicting no change"}}, "atoms_in_the_cell": {"As": 12, "Se": 85}, "density_g_per_cm3": 4.326, "youngs_modulus_gpa": 14.311, "mean_coordination": 2.144, "mean_bond_length_angstrom": 2.383, "formation_energy_ev_per_atom": 0.062, "static_dielectric_constant": 12.254, "refractive_index": 2.838, "tauc_gap_ev": 1.319, "bulk_modulus_gpa": 12.936, "shear_modulus_gpa": 5.439, "electronic_dielectric_constant": 7.772, "hse06_gap_between_levels_at_gamma_ev": 1.413, "failures": [], "structure_from_the_learned_potential": {"cubic_cell_side_angstrom": 14.351, "positions_angstrom": {"As": [[9.699, 2.532, 11.526], [7.863, 10.598, 1.163], [7.935, 4.359, 1.855], [12.086, 0.604, 7.021], [12.805, 4.476, 4.761], [12.628, 8.176, 13.929], [12.796, 12.685, 1.689], [2.456, 8.359, 7.884], [1.765, 3.763, 12.43], [5.365, 4.594, 11.494], [10.433, 7.43, 3.914], [11.399, 6.541, 7.054]], "Se": [[6.805, 9.143, 13.874], [14.054, 7.347, 3.366], [2.502, 10.379, 6.462], [8.842, 7.623, 2.154], [6.15, 9.351, 4.419], [12.159, 0.588, 4.544], [1.857, 4.576, 5.434], [2.745, 2.387, 9.16], [7.606, 12.453, 13.965], [4.607, 9.571, 0.254], [13.983, 11.369, 11.316], [5.321, 5.998, 8.072], [12.682, 12.703, 7.609], [8.34, 14.166, 1.022], [10.056, 7.69, 8.672], [4.347, 9.178, 9.155], [6.824, 6.479, 10.962], [11.261, 9.662, 12.552], [6.654, 2.873, 9.019], [13.316, 9.557, 7.013], [10.373, 5.805, 11.746], [1.352, 4.218, 8.672], [1.759, 0.9, 10.738], [5.002, 3.656, 3.971], [13.904, 3.356, 13.306], [9.654, 9.268, 5.348], [5.157, 3.695, 7.405], [3.779, 9.271, 11.435], [11.508, 6.022, 13.745], [5.93, 13.138, 9.59], [12.945, 3.583, 11.154], [12.457, 9.722, 10.481], [14.28, 7.507, 10.523], [2.249, 12.509, 13.155], [0.565, 1.501, 1.781], [6.42, 1.201, 12.145], [11.798, 4.315, 7.874], [3.839, 9.134, 3.734], [12.099, 4.229, 2.487], [0.562, 13.385, 8.266], [9.652, 12.262, 7.251], [2.836, 0.922, 2.03], [0.372, 7.988, 12.827], [9.086, 2.564, 3.091], [0.208, 2.849, 5.108], [12.191, 8.79, 2.942], [4.114, 11.534, 12.164], [2.799, 0.674, 5.652], [7.619, 2.032, 4.843], [6.218, 0.348, 3.958], [3.59, 13.539, 7.188], [5.931, 14.08, 7.448], [10.128, 9.94, 0.948], [14.313, 10.808, 1.306], [0.49, 9.933, 5.309], [4.16, 7.857, 1.827], [1.127, 11.51, 9.568], [7.01, 11.063, 9.375], [13.638, 7.251, 7.544], [4.346, 6.074, 13.136], [7.525, 5.985, 3.503], [13.506, 13.072, 3.939], [3.997, 7.084, 6.478], [2.119, 11.65, 1.038], [8.787, 3.524, 8.497], [6.343, 11.359, 5.535], [1.966, 6.113, 9.935], [9.307, 11.513, 9.454], [10.9, 3.437, 5.84], [11.793, 1.596, 10.722], [8.559, 0.457, 11.321], [13.956, 14.344, 0.291], [8.453, 8.089, 6.969], [2.928, 13.646, 3.662], [7.504, 12.744, 3.957], [8.337, 6.688, 12.71], [2.836, 1.638, 12.711], [2.956, 4.846, 3.408], [10.349, 2.533, 13.96], [13.876, 5.678, 1.747], [10.531, 0.316, 0.298], [6.815, 3.344, 12.99], [2.802, 4.752, 14.345], [9.729, 0.26, 7.484], [5.74, 3.334, 1.776]]}}, "structure_relaxed_by_dft": {"cubic_cell_side_angstrom": 14.296, "positions_angstrom": {"As": [[10.282, 2.64, 11.617], [7.484, 10.657, 0.976], [8.284, 4.477, 2.344], [11.915, 0.378, 6.924], [12.66, 4.31, 4.862], [12.467, 8.009, 13.957], [12.822, 12.342, 1.834], [2.472, 8.355, 7.821], [1.878, 3.759, 12.482], [5.624, 4.586, 11.383], [10.102, 7.306, 3.804], [11.266, 6.485, 6.843]], "Se": [[6.577, 9.031, 13.749], [13.865, 7.221, 3.365], [2.447, 10.333, 6.432], [8.833, 7.78, 1.821], [5.987, 9.229, 4.462], [12.172, 0.434, 4.452], [1.811, 4.487, 5.355], [2.308, 2.296, 8.811], [7.671, 12.496, 13.72], [4.414, 9.414, 0.309], [14.063, 11.317, 11.406], [4.368, 5.318, 8.261], [12.562, 12.473, 7.645], [8.381, 14.018, 1.097], [10.185, 8.029, 8.34], [4.361, 9.138, 9.124], [6.796, 6.443, 10.184], [11.27, 9.742, 12.681], [7.225, 3.107, 8.545], [13.182, 9.456, 6.937], [10.563, 6.544, 11.138], [0.797, 4.07, 8.515], [1.69, 0.853, 10.589], [4.807, 3.49, 3.789], [14.05, 3.241, 13.523], [9.284, 9.243, 5.07], [5.766, 3.936, 6.876], [3.655, 9.252, 11.355], [11.242, 6.014, 13.296], [5.989, 13.543, 9.822], [13.206, 3.607, 11.346], [12.357, 9.82, 10.579], [14.107, 7.378, 10.475], [2.24, 12.486, 13.133], [0.515, 1.248, 1.887], [7.028, 1.618, 12.525], [11.216, 4.3, 7.984], [3.66, 8.908, 3.819], [11.852, 4.122, 2.608], [0.47, 13.229, 8.234], [9.502, 11.807, 7.402], [2.808, 0.803, 2.082], [0.264, 7.811, 12.78], [9.158, 2.31, 3.332], [0.181, 2.717, 5.043], [12.226, 8.88, 3.082], [4.106, 11.468, 12.164], [2.756, 0.535, 5.657], [7.558, 1.875, 4.99], [6.07, 0.324, 3.993], [3.661, 13.537, 7.291], [5.995, 14.202, 7.593], [9.792, 9.834, 1.101], [0.109, 10.499, 1.468], [0.431, 9.821, 5.243], [4.036, 7.664, 1.881], [1.131, 11.387, 9.541], [6.872, 11.352, 9.835], [13.516, 7.123, 7.388], [4.424, 6.147, 12.789], [7.912, 5.777, 4.236], [13.615, 12.905, 4.01], [3.972, 6.931, 6.519], [2.139, 11.57, 1.043], [8.594, 4.929, 8.986], [6.145, 11.194, 5.657], [1.661, 5.873, 9.805], [9.201, 11.542, 9.723], [10.636, 3.291, 5.819], [12.246, 1.532, 10.791], [8.682, 0.966, 10.952], [13.891, 14.033, 0.361], [8.288, 8.243, 6.919], [3.014, 13.432, 3.69], [7.222, 12.572, 4.029], [8.473, 7.56, 11.557], [3.026, 1.652, 12.361], [2.804, 4.782, 3.256], [10.498, 2.448, 14.043], [13.577, 5.563, 1.719], [10.594, 0.218, 0.467], [7.367, 3.896, 12.876], [3.344, 4.598, 14.205], [9.54, 14.116, 7.057], [6.05, 3.656, 1.809]]}}, "run_times": ["melt and quench on a learned NEP in LAMMPS, and an anneal on PET-MAD-S 1.6, 6 runs (97 to 104 atoms): 634 to 1,070 s each on 4 vCPUs (AMD EPYC, Intel Xeon).", "r²SCAN+rVV10 relaxation in VASP, 6 runs (97 to 104 atoms): 883 to 2,355 s each on 16 vCPUs (AMD EPYC, Intel Xeon).", "r²SCAN response to a field in VASP, 4 runs (97 to 104 atoms): 2,349 to 4,725 s each on 16 vCPUs (AMD EPYC, Intel Xeon).", "r²SCAN+rVV10 force constants in VASP, 4 runs (97 to 104 atoms): 482 to 863 s each on 16 vCPUs (AMD EPYC, Intel Xeon).", "r²SCAN+rVV10 elastic constants in VASP, 6 runs (97 to 104 atoms): 989 to 1,861 s each on 16 vCPUs (AMD EPYC, Intel Xeon).", "HSE06 levels in VASP, 4 runs (97 to 104 atoms): 158 to 245 s each on 16 vCPUs (AMD EPYC).", "r²SCAN optical spectrum in VASP, 4 runs (97 to 104 atoms): 459 to 831 s each on 16 vCPUs (AMD EPYC, Intel Xeon)."]}